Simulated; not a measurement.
{"material": "Im-3m Cr(100) on I-42d AgAlTe₂(110)", "family": "metals on semiconductors and insulators", "design": {"substrate": "AgAlTe2", "film": "Cr", "fit": 1}, "method": "One abrupt interface between two stoichiometric slabs in vacuum, at 0 K, with the film strained to the substrate. Indices are on the axes of each space group's standard setting. Each crystal was relaxed beforehand in r²SCAN+rVV10 in VASP. The learned potential PET-MAD ranked its faces and endings, and with D3 chose the arrangement, and but for magnetic metals and some other magnets set the film's thinning and inner displacements and each slab's far face, which DFT holds as they are. r²SCAN+rVV10 in our DFT code (PAW, 480 eV, dipole correction) relaxed up to 6 Å on each side of the interface, and the same atoms of each slab alone, for up to three pairs of endings. The values are those of the pair with the highest work of separation less the cost of its two cuts, which is the potential's less what the bare slabs gain in DFT. Band edges are those of the unstrained bulk crystals in HSE06, plus any spin–orbit shift from r²SCAN in VASP, lined up by the atoms' potentials in each slab's middle, and followed to the interface along any field there.", "check_against_measurements": {"summary": "The barriers were compared with published measurements on 249 pairs, whatever face was measured and with a pair's two barriers related by its measured gap, and were 0.45 eV off for electrons and 0.53 for holes (root mean square), with the largest misses on wide gaps. Their differences between two substrates under one metal beat predicting none, though for electrons only narrowly without the gaps of over 5 eV, but those between two metals on one substrate didn't: they were 0.44 eV off against 0.38, though 70% of those measured at 0.2 eV or more had the right sign. The works were compared with those of 62 pairs, mostly from liquid drops on ceramics or glass and then raised by 28% (the median by which the solid metals' calculated surface energies exceed their liquids' measured surface tensions), and were 0.76 J/m² too high on average, most of all on nitrides, SiC and diamond, and their differences were worse than predicting none (1.04 against 0.54 J/m²). The dipole is unchecked. Where two metals' barriers were calculated to differ by 0.65 eV or more, the measured difference was typically a third of that, so a ranking of metals is the calculation's, and may not hold in real contacts. The 25 electron barriers that were calculated at 0.6 eV or less, with 1.5 eV or more for holes, were 0.5 eV too low on average. About a fifth of the library was added after this comparison: most of its magnets, ordered alloys and semimetals, every crystal of over 24 atoms, and those with Pr, Nd or a noble gas. Eleven electron barriers with those metals, seven of them Cr's, were then 0.77 eV off, or 0.43 without Cr on BN, which was 2.2 eV too low. Three more were stopped unfinished.", "properties": {"electron barrier": {"bar": "missed, with an error in a change of substrate of 0.63 eV, against a bar of 0.40 and 1.31 for predicting no change", "least_change_taken_as_resolved": "0.65 eV"}, "hole barrier": {"bar": "missed, with an error in a change of substrate of 0.80 eV, against a bar of 0.40 and 1.71 for predicting no change", "least_change_taken_as_resolved": "0.8 eV"}}, "failed": {"a barrier's change between two metals on one substrate": "an error of 0.44 eV, against a bar of 0.40 and 0.38 for predicting no change", "work of separation": "an error in a change of 1.04 J/m², against a bar of 0.45 and 0.54 for predicting no change"}}, "known_limit": "Against measurements of liquid metals on crystals with a gap, this method's works of separation did worse than predicting no change. They are those of ideal, clean faces, and can be many times the measured ones, above all on diamond, SiC and nitrides. Our DFT code often warns that a k-mesh, which is shifted off Γ, lacks the crystal's symmetry. For 107 bulk crystals with that warning, the HSE06 gaps were within 0.1 eV of VASP's. Its effect on the slabs is untested.", "warnings": ["r²SCAN makes chromium's moments several times too large, and its real order is a spin-density wave, so these values needn't be real chromium's.", "Chromium's calculated lattice constant is 2.3% over the measured one, so the strains aren't real chromium's.", "Nothing tests how far the two crystals would react in time, or whether this interface could be grown. Other faces, endings or oxygen contents can give very different values."], "caution": "Some of these results are doubtful; see the notes after them.", "substrate": {"formula": "AgAlTe2", "space_group": "I-42d", "lattice_lengths_A": [6.338, 6.338, 12.03], "face": "(110)", "cells_in_the_ending": 1, "outer_planes_before_relaxing": "AgAlTe₂, AgAlTe₂ at 2.3 Å", "on_the_relaxed_bare_face": "each element's outermost atom lies at a depth of 0.0 Å for Te, 1.2 Å for Al and 1.3 Å for Ag", "hse06_gap_eV": 1.96, "r2scan_rvv10_gap_without_spin_orbit_coupling_eV": 1.71, "spin_orbit_coupling_included": true, "bare_ionisation_energy_eV": 5.51, "bare_electron_affinity_eV": 3.55}, "film": {"formula": "Cr", "space_group": "Im-3m", "lattice_lengths_A": [2.951, 2.951, 2.951], "face": "(100)", "cells_in_the_ending": 1, "outer_planes_before_relaxing": "Cr, Cr at 1.5 Å, Cr at 3.0 Å", "space_group_note": "The group is that without the spins. The cell was relaxed in a magnetic order of lower symmetry.", "note": "The lattice lengths are the unstrained crystal's, and the bare levels the strained film's.", "bare_work_function_eV": 3.87}, "fit": "12 cells of Cr(100) on 2 of AgAlTe₂(110), with [010] along [1-10], in 107.8 Å² and 168 atoms; the film is strained by +1.9% and +1.2% in the plane and −1.7% along its normal", "values": {"electron_barrier_eV": 0.84, "hole_barrier_eV": 1.13, "work_of_separation_J_per_m2": 1.6, "shortest_distance_across_A": 2.62, "interface_dipole_eV": -0.52}, "standard_errors": {}, "definitions": {"electron_barrier_eV": "The substrate's conduction edge less the Fermi level.", "hole_barrier_eV": "The Fermi level less the substrate's valence edge.", "work_of_separation_J_per_m2": "The energy to part the interface into two relaxed slabs, with the film still strained.", "shortest_distance_across_A": "The shortest distance between an atom of the substrate and one of the film.", "interface_dipole_eV": "How far joining raises the film's levels against the substrate's, from where a common vacuum level puts them."}, "search": ["the learned potential PET-MAD, with D3's dispersion, relaxed 32 placings, and has a work of separation of 2.27 J/m² for this one", "AgAlTe₂ ends, before relaxing and in one cell of its face, in AgAlTe₂, AgAlTe₂ at 2.3 Å", "Cr ends, before relaxing and in one cell of its face, in Cr, Cr at 1.5 Å, Cr at 3.0 Å", "the potential has no spin, and was given V in place of Cr", "in the search, magnetic Cr kept its bulk's structure throughout"], "other_endings": [], "bonding": "shortest distance across 2.62 Å (Cr–Al, the film's atom first); contacts within 1.17 times their covalent radii and 0.7 Å of both atoms' shortest: Cr–Al 9.3 per nm² at 2.62–3.03 Å, Cr–Te 14.8 per nm² at 2.67–3.24 Å, Cr–Ag 9.3 per nm² at 2.71–3.24 Å", "magnetism": ["bulk Cr is antiferromagnetic, with 2.7 µB on Cr, which came lowest from 3 collinear starts in VASP's r²SCAN before it was relaxed, by 293 meV for each magnetic atom; longer and non-collinear orders weren't tried, and the real crystal's may differ", "in our DFT code's spheres, which differ from VASP's, its magnetic atoms nearest the interface have 2.8 to 3.3 µB on Cr, against 3.3 µB on Cr at the bare face; inside the slab they have 2.6 µB on Cr", "Cr's cells are counted as magnetic ones, and its slab's moments needn't cancel", "with spins started as in the bulk, the joined cell has −2.5 µB, and its parts 0.0"], "moments_of_the_structures_atoms_bohr_magnetons": [0.0, 0.0, 0.0, 0.0, 0.0, 0.0, -0.0, 0.0, 0.0, 0.0, 0.0, 0.0, 0.0, -0.0, 0.0, 0.0, -0.0, 0.0, 0.0, 0.0, 0.0, -0.0, -0.0, 0.0, 0.0, 0.0, 0.01, 0.0, 0.01, -0.01, 0.0, 0.02, -0.06, 0.03, 0.03, -0.08, -0.0, 0.0, 0.0, -0.0, 0.0, -0.0, 0.0, 0.0, -0.0, 0.0, 0.0, -0.0, 0.0, 0.0, -0.0, 0.0, -0.0, 0.0, 0.0, -0.0, 0.0, -0.0, 0.0, 0.0, 0.0, 0.0, 0.0, -0.0, -0.0, 0.0, -0.01, 0.0, -0.1, 0.06, -0.03, -0.13, -3.33, 2.7, -2.54, 2.62, -2.62, 2.65, -2.71, 3.03, -3.33, 2.7, -2.55, 2.6, -2.64, 2.61, -2.7, 3.0, -3.33, 2.7, -2.54, 2.6, -2.63, 2.6, -2.75, 3.09, -3.33, 2.7, -2.52, 2.62, -2.6, 2.65, -2.58, 3.16, -3.32, 2.7, -2.53, 2.62, -2.6, 2.64, -2.66, 3.27, -3.33, 2.7, -2.55, 2.6, -2.65, 2.6, -2.71, 3.25, -3.32, 2.7, -2.52, 2.6, -2.58, 2.6, -2.61, 3.21, -3.33, 2.7, -2.54, 2.62, -2.66, 2.65, -2.68, 3.27, -3.32, 2.7, -2.52, 2.61, -2.57, 2.64, -2.49, 2.82, -3.33, 2.7, -2.54, 2.61, -2.62, 2.63, -2.61, 2.88, -3.32, 2.7, -2.52, 2.61, -2.58, 2.63, -2.53, 2.81, -3.33, 2.7, -2.54, 2.61, -2.64, 2.65, -2.63, 2.88], "structure": {"cell_A": [[5.355, 7.187, 0.0], [-9.647, 7.187, 0.0], [0.0, 0.0, 44.8]], "symbols": "Te Ag Al Te Te Ag Al Te Te Ag Al Te Te Ag Al Te Te Ag Al Te Te Ag Al Te Te Ag Al Te Te Ag Al Te Te Ag Al Te Te Ag Al Te Te Ag Al Te Te Ag Al Te Te Ag Al Te Te Ag Al Te Te Ag Al Te Te Ag Al Te Te Ag Al Te Te Ag Al Te Cr Cr Cr Cr Cr Cr Cr Cr Cr Cr Cr Cr Cr Cr Cr Cr Cr Cr Cr Cr Cr Cr Cr Cr Cr Cr Cr Cr Cr Cr Cr Cr Cr Cr Cr Cr Cr Cr Cr Cr Cr Cr Cr Cr Cr Cr Cr Cr Cr Cr Cr Cr Cr Cr Cr Cr Cr Cr Cr Cr Cr Cr Cr Cr Cr Cr Cr Cr Cr Cr Cr Cr Cr Cr Cr Cr Cr Cr Cr Cr Cr Cr Cr Cr Cr Cr Cr Cr Cr Cr Cr Cr Cr Cr Cr Cr", "substrate_atoms": 72, "positions_from_the_learned_potential_A": [[0.2, 2.84, 7.1], [-0.34, 0.5, 8.37], [2.14, 3.8, 8.37], [2.62, 6.29, 7.75], [-5.67, 9.89, 9.84], [-0.66, 3.46, 9.65], [-5.91, 7.27, 9.93], [-0.85, 6.29, 10.08], [2.86, 6.36, 12.07], [-6.97, 10.78, 12.16], [0.0, 0.0, 12.16], [0.08, 2.62, 12.25], [-0.99, 6.22, 14.31], [-5.9, 7.19, 14.4], [-1.07, 3.59, 14.4], [-5.71, 9.96, 14.49], [0.19, 2.77, 16.55], [0.0, 0.0, 16.64], [-6.97, 10.78, 16.64], [2.76, 6.22, 16.73], [-5.82, 9.81, 18.79], [-1.07, 3.59, 18.88], [-5.9, 7.19, 18.88], [-0.89, 6.36, 18.97], [2.83, 6.37, 21.04], [2.65, 3.61, 21.09], [5.32, 7.16, 21.08], [0.08, 2.57, 21.21], [-0.85, 6.14, 23.2], [-6.17, 7.17, 23.28], [-1.27, 3.5, 23.22], [-5.81, 9.91, 23.43], [-0.68, 2.32, 25.63], [-8.08, 7.51, 25.74], [-6.38, 9.79, 26.06], [2.59, 6.66, 25.85], [-1.94, 10.03, 7.1], [-2.49, 7.69, 8.37], [-0.0, 10.99, 8.37], [-4.88, 6.29, 7.75], [-3.52, 2.7, 9.84], [-2.8, 10.65, 9.65], [1.59, 7.27, 9.93], [-8.35, 6.29, 10.08], [-4.64, 6.36, 12.07], [0.53, 10.78, 12.16], [-2.15, 7.19, 12.16], [-2.07, 9.81, 12.25], [-3.14, 13.4, 14.31], [1.6, 7.19, 14.4], [-3.22, 10.78, 14.4], [-3.56, 2.77, 14.49], [-1.96, 9.96, 16.55], [-2.15, 7.19, 16.64], [0.53, 10.78, 16.64], [-4.74, 6.22, 16.73], [1.68, 9.81, 18.79], [-3.22, 10.78, 18.88], [1.6, 7.19, 18.88], [-8.39, 6.36, 18.97], [-4.67, 6.4, 21.06], [0.42, 10.85, 20.98], [-2.15, 7.16, 21.12], [-2.1, 9.78, 21.24], [-3.42, 13.33, 23.33], [1.67, 7.45, 23.32], [-3.35, 10.69, 23.33], [-3.79, 3.01, 23.46], [-2.28, 10.2, 25.75], [-1.65, 6.13, 25.83], [-3.31, 3.82, 26.01], [-5.56, 5.77, 25.78], [-4.56, 12.19, 37.7], [2.98, 4.71, 36.25], [-4.56, 12.19, 34.8], [2.98, 4.71, 33.35], [-4.56, 12.19, 31.9], [2.98, 4.71, 30.45], [-4.56, 12.19, 29.0], [2.98, 4.71, 27.55], [-2.15, 10.4, 37.7], [-4.25, 10.1, 36.25], [-2.15, 10.4, 34.8], [-4.25, 10.1, 33.35], [-2.15, 10.4, 31.9], [-4.25, 10.1, 30.45], [-2.15, 10.4, 29.0], [-4.25, 10.1, 27.55], [0.26, 8.6, 37.7], [-1.84, 8.3, 36.25], [0.26, 8.6, 34.8], [-1.84, 8.3, 33.35], [0.26, 8.6, 31.9], [-1.84, 8.3, 30.45], [0.26, 8.6, 29.0], [-1.84, 8.3, 27.55], [2.67, 6.8, 37.7], [0.57, 6.5, 36.25], [2.67, 6.8, 34.8], [0.57, 6.5, 33.35], [2.67, 6.8, 31.9], [0.57, 6.5, 30.45], [2.67, 6.8, 29.0], [0.57, 6.5, 27.55], [-8.13, 7.4, 37.7], [4.77, 7.1, 36.25], [-8.13, 7.4, 34.8], [4.77, 7.1, 33.35], [-8.13, 7.4, 31.9], [4.77, 7.1, 30.45], [-8.13, 7.4, 29.0], [4.77, 7.1, 27.55], [-5.72, 5.6, 37.7], [-2.47, 12.49, 36.25], [-5.72, 5.6, 34.8], [-2.47, 12.49, 33.35], [-5.72, 5.6, 31.9], [-2.47, 12.49, 30.45], [-5.72, 5.6, 29.0], [-2.47, 12.49, 27.55], [-3.31, 3.81, 37.7], [-0.05, 10.69, 36.25], [-3.31, 3.81, 34.8], [-0.05, 10.69, 33.35], [-3.31, 3.81, 31.9], [-0.05, 10.69, 30.45], [-3.31, 3.81, 29.0], [-0.05, 10.69, 27.55], [-0.9, 2.01, 37.7], [2.36, 8.9, 36.25], [-0.9, 2.01, 34.8], [2.36, 8.9, 33.35], [-0.9, 2.01, 31.9], [2.36, 8.9, 30.45], [-0.9, 2.01, 29.0], [2.36, 8.9, 27.55], [-6.35, 9.8, 37.7], [1.2, 2.31, 36.25], [-6.35, 9.8, 34.8], [1.2, 2.31, 33.35], [-6.35, 9.8, 31.9], [1.2, 2.31, 30.45], [-6.35, 9.8, 29.0], [1.2, 2.31, 27.55], [-3.94, 8.0, 37.7], [-6.04, 7.7, 36.25], [-3.94, 8.0, 34.8], [-6.04, 7.7, 33.35], [-3.94, 8.0, 31.9], [-6.04, 7.7, 30.45], [-3.94, 8.0, 29.0], [-6.04, 7.7, 27.55], [-1.53, 6.2, 37.7], [-3.62, 5.9, 36.25], [-1.53, 6.2, 34.8], [-3.62, 5.9, 33.35], [-1.53, 6.2, 31.9], [-3.62, 5.9, 30.45], [-1.53, 6.2, 29.0], [-3.62, 5.9, 27.55], [0.89, 4.41, 37.7], [-1.21, 4.11, 36.25], [0.89, 4.41, 34.8], [-1.21, 4.11, 33.35], [0.89, 4.41, 31.9], [-1.21, 4.11, 30.45], [0.89, 4.41, 29.0], [-1.21, 4.11, 27.55]], "relaxed_positions_A": [[0.2, 2.84, 7.1], [-0.34, 0.5, 8.37], [2.14, 3.8, 8.37], [2.62, 6.29, 7.75], [-5.67, 9.89, 9.84], [-0.66, 3.46, 9.65], [-5.91, 7.27, 9.93], [-0.85, 6.29, 10.08], [2.86, 6.36, 12.07], [-6.97, 10.78, 12.16], [0.0, 0.0, 12.16], [0.08, 2.62, 12.25], [-0.99, 6.22, 14.31], [-5.9, 7.19, 14.4], [-1.07, 3.59, 14.4], [-5.71, 9.96, 14.49], [0.19, 2.77, 16.55], [0.0, 0.0, 16.64], [-6.97, 10.78, 16.64], [2.76, 6.22, 16.73], [-5.82, 9.81, 18.79], [-1.07, 3.59, 18.88], [-5.9, 7.19, 18.88], [-0.89, 6.36, 18.97], [2.86, 6.39, 21.04], [2.65, 3.64, 21.09], [5.35, 7.19, 21.12], [0.09, 2.61, 21.19], [-0.86, 6.25, 23.23], [-6.16, 7.24, 23.21], [-1.2, 3.61, 23.24], [-5.82, 9.98, 23.5], [-0.55, 2.45, 25.58], [-7.99, 7.51, 25.81], [-6.39, 9.71, 26.09], [2.62, 6.53, 25.86], [-1.94, 10.03, 7.1], [-2.49, 7.69, 8.37], [-0.0, 10.99, 8.37], [-4.88, 6.29, 7.75], [-3.52, 2.7, 9.84], [-2.8, 10.65, 9.65], [1.59, 7.27, 9.93], [-8.35, 6.29, 10.08], [-4.64, 6.36, 12.07], [0.53, 10.78, 12.16], [-2.15, 7.19, 12.16], [-2.07, 9.81, 12.25], [-3.14, 13.4, 14.31], [1.6, 7.19, 14.4], [-3.22, 10.78, 14.4], [-3.56, 2.77, 14.49], [-1.96, 9.96, 16.55], [-2.15, 7.19, 16.64], [0.53, 10.78, 16.64], [-4.74, 6.22, 16.73], [1.68, 9.81, 18.79], [-3.22, 10.78, 18.88], [1.6, 7.19, 18.88], [-8.39, 6.36, 18.97], [-4.64, 6.42, 21.04], [0.47, 10.86, 21.03], [-2.12, 7.21, 21.14], [-2.08, 9.83, 21.23], [-3.39, 13.39, 23.37], [1.71, 7.46, 23.32], [-3.33, 10.73, 23.35], [-3.72, 3.0, 23.5], [-2.29, 10.1, 25.71], [-1.61, 6.11, 25.9], [-3.2, 3.93, 26.0], [-5.37, 5.87, 25.67], [-4.52, 12.14, 37.89], [3.03, 4.65, 36.44], [-4.52, 12.14, 34.99], [3.03, 4.65, 33.54], [-4.52, 12.14, 32.06], [3.04, 4.65, 30.59], [-4.5, 12.13, 29.09], [3.04, 4.64, 27.7], [-2.11, 10.34, 37.89], [-4.2, 10.05, 36.44], [-2.11, 10.34, 34.99], [-4.2, 10.05, 33.54], [-2.11, 10.34, 32.08], [-4.21, 10.04, 30.61], [-2.1, 10.34, 29.16], [-4.14, 10.04, 27.69], [0.31, 8.55, 37.89], [-1.79, 8.25, 36.44], [0.31, 8.55, 34.99], [-1.79, 8.25, 33.54], [0.31, 8.55, 32.06], [-1.79, 8.24, 30.6], [0.3, 8.55, 29.08], [-1.81, 8.28, 27.68], [2.72, 6.75, 37.89], [0.62, 6.45, 36.44], [2.72, 6.75, 34.99], [0.62, 6.45, 33.54], [2.72, 6.75, 32.05], [0.61, 6.45, 30.59], [2.72, 6.75, 29.09], [0.61, 6.44, 27.66], [-8.09, 7.35, 37.89], [4.82, 7.05, 36.44], [-8.09, 7.35, 34.99], [4.82, 7.05, 33.54], [-8.09, 7.35, 32.05], [4.82, 7.04, 30.58], [-8.08, 7.34, 29.04], [4.81, 7.04, 27.59], [-5.68, 5.55, 37.89], [-2.42, 12.44, 36.44], [-5.68, 5.55, 34.99], [-2.42, 12.44, 33.54], [-5.68, 5.55, 32.08], [-2.42, 12.44, 30.59], [-5.68, 5.54, 29.15], [-2.37, 12.36, 27.53], [-3.26, 3.76, 37.89], [-0.01, 10.64, 36.44], [-3.26, 3.76, 34.99], [-0.01, 10.64, 33.54], [-3.26, 3.75, 32.05], [-0.0, 10.64, 30.58], [-3.28, 3.75, 29.02], [-0.09, 10.67, 27.54], [-0.85, 1.96, 37.89], [2.4, 8.85, 36.44], [-0.85, 1.96, 34.99], [2.4, 8.85, 33.54], [-0.85, 1.96, 32.07], [2.4, 8.85, 30.57], [-0.86, 1.95, 29.12], [2.43, 8.83, 27.54], [-6.3, 9.75, 37.89], [1.25, 2.26, 36.44], [-6.3, 9.75, 34.99], [1.25, 2.26, 33.54], [-6.3, 9.74, 32.05], [1.25, 2.25, 30.58], [-6.28, 9.73, 29.04], [1.17, 2.28, 27.66], [-3.89, 7.95, 37.89], [-5.99, 7.65, 36.44], [-3.89, 7.95, 34.99], [-5.99, 7.65, 33.54], [-3.89, 7.95, 32.07], [-5.99, 7.65, 30.59], [-3.89, 7.95, 29.13], [-5.95, 7.58, 27.67], [-1.48, 6.15, 37.89], [-3.58, 5.85, 36.44], [-1.48, 6.15, 34.99], [-3.58, 5.85, 33.54], [-1.48, 6.15, 32.06], [-3.57, 5.85, 30.6], [-1.49, 6.16, 29.07], [-3.62, 5.89, 27.7], [0.93, 4.36, 37.89], [-1.17, 4.06, 36.44], [0.93, 4.36, 34.99], [-1.17, 4.06, 33.54], [0.93, 4.35, 32.06], [-1.17, 4.06, 30.58], [0.93, 4.35, 29.12], [-1.14, 4.03, 27.67]], "largest_force_eV_per_A": 0.075}, "notes_on_the_results": {"warnings": ["The joined cell has rearranged, moving an atom of Al in AgAlTe₂ by 1.7 Å, and another search could end elsewhere.", "The crystals have begun to react or mix, and the values include that. These atoms have lost at least half of their shortest bonds to their own crystal, and are bonded to the other: 1 Al of AgAlTe₂ (from Te to Cr), 1 Te of AgAlTe₂ (from Al to Cr), 1 Te of AgAlTe₂ (from Ag to Cr) and 1 Ag of AgAlTe₂ (from Te to Cr)."]}, "run_times": ["structure search with the learned potential PET-MAD and D3 (168 atoms): 360 s on 16 vCPUs (AMD EPYC).", "r²SCAN+rVV10 potentials and edges of a bulk crystal in our DFT code (8 atoms): 5 s on 16 vCPUs (AMD EPYC).", "HSE06 band edges of a bulk crystal in our DFT code (8 atoms): 17 s on 16 vCPUs (AMD EPYC).", "r²SCAN+rVV10 relaxation of a slab in our DFT code, 3 runs (72 to 168 atoms): 72 to 3,122 s each on 16 vCPUs (AMD EPYC).", "r²SCAN+rVV10 single point of a slab in our DFT code (168 atoms): 737 s on 60 vCPUs (Intel Xeon).", "r²SCAN+rVV10 single point of a slab in our DFT code, 2 runs (72 to 96 atoms): 29 to 56 s each on 16 vCPUs (AMD EPYC, Intel Xeon)."]}